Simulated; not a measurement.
{"formula": "MnAl2O4", "space_group": "Fd-3m", "property": "the elastic constants, and the bulk, shear and Young's moduli", "method": {"name": "small strains, starting from the crystal as relaxed in vdW-DF3-opt2", "program": "VASP 6.6.1", "run_in": "vdW-DF3-opt2", "as_run": ["VASP strained the relaxed crystal, in vdW-DF3-opt2."], "in_general": "The cell is strained slightly along each independent direction, its atoms are relaxed, and the elastic constants are read from the stresses, in the ground state's own method and magnetic order. The moduli are Hill's means for a dense polycrystal at 0 K. They say how a perfect crystal gives at first, and nothing of when it yields or breaks. Our DFT code, VASP or ABINIT gives the forces and stresses, and our own scripts fit the constants to them. Outside our DFT code they also relax the atoms, and they correct VASP's stress for its cutoff."}, "notes": ["VASP strained the relaxed crystal, in vdW-DF3-opt2."], "values": {"bulk_modulus_in_GPa": 188, "shear_modulus_in_GPa": 76, "Young's_modulus_in_GPa": 202}, "structure": {"origin_choice": 2, "cell": {"a": 8.219}, "sites": [["Mn", "8a", 0.125, 0.125, 0.125], ["Al", "16d", 0.5, 0.5, 0.5], ["O", "32e", 0.2659, 0.2659, 0.2659]], "relaxed_in": "vdW-DF3-opt2", "starting_structure": "a calculated one from the Materials Project"}, "notes_on_the_results": {"notes": ["Elastic constants in GPa (atoms relaxed under strains of about 1%): C₁₁ = 265, C₁₂ = 150, C₄₄ = 92.0.", "A polycrystal, by Hill's mean: bulk modulus 188 GPa, shear modulus 76.3 GPa, Young's modulus 202 GPa, Poisson's ratio 0.32."]}, "run_times": {"this_calculation": ["The learned potential PET-OMat, finite-difference Hessian to precondition DFT's relaxation, 3 runs (14 atoms): 13 s each on 4 vCPUs (AMD EPYC), summing to 39 s.", "VASP, vdW-DF3-opt2 relaxation in a fixed cell for the elastic constants, 3 runs (14 atoms, 5×5×5 k-mesh, spin-polarised): from 2.0 min (2 steps) to 5.6 min (3 steps) on 16 vCPUs, summing to 13 min.", "Together these used 3.5 vCPU-hours."]}}